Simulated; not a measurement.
{"formula": "MnPd3Ge2", "space_group": "Pnma", "property": "magnetic moments under pressure", "method": {"name": "r²SCAN, from cells of slightly less and more volume with the shape and atoms relaxed, at 0 K", "program": "dft", "known_error": "In our tests of r²SCAN on three strongly magnetic metals, the net moment's fall with pressure was within 12% of the measured one in two of them, but three times too small in YFe₂, and in 29 crystals whose d ln m/d ln V was 1 or more, another meta-GGA found no magnetic order in half, and typically differed by a factor of two in the rest."}, "notes": ["The remaining notes are on the crystal's structure and ground state.", "r²SCAN can give a metal moments that are too large, or that the real one lacks, and can choose the wrong order."], "caution": "The crystal's structure or ground state is in some doubt; see the notes after the results.", "values": {"log_moment_slope_with_log_volume": 0.42, "hydrostatic_bulk_modulus_GPa": 138}, "structure": {"cell": {"a": 6.896, "b": 3.18, "c": 16.473}, "sites": [["Mn", "4c", 0.0117, 0.25, 0.2098], ["Pd", "4c", 0.036, 0.25, 0.9253], ["Pd", "4c", 0.1025, 0.25, 0.4346], ["Pd", "4c", 0.1726, 0.25, 0.6706], ["Ge", "4c", 0.2452, 0.25, 0.0504], ["Ge", "4c", 0.3017, 0.25, 0.8168]], "relaxed_in": "r²SCAN", "starting_structure": "a calculated one from the Materials Project"}, "ground_state": {"method": "r²SCAN", "program": "dft", "energy_above_hull_meV_per_atom": 0, "magnetic_order": "ferromagnetic", "kind_of_order_is_decided_in_this_method": false}, "notes_on_the_results": {"notes": ["With 2% less and more volume (steps of 0.02 in ln V), and the shape and atoms relaxed, in the same magnetic order, the pressure changes by +2.90 and −2.61 GPa, which is a bulk modulus of 138 GPa. Each 1% of volume changes a by 0.19%, b by 0.64% and c by 0.17%.", "The integral of the spin density's size, which is 0.76 μB per atom, changes by −0.84% when squeezed and by +0.83% when stretched, so d ln m/d ln V is 0.42. The net moment changes by −0.020 and +0.018 μB per formula unit.", "The remaining notes are on the crystal's structure and ground state.", "The magnetic order is undecided, since the lowest states are too close to rank with confidence."]}, "run_times": {"this_property": ["r²SCAN relaxation in a fixed cell, 6 runs (24 atoms, 288 k-points, spin-polarised): from 89 s (3 steps) to 2.1 min (4 steps) on 16 vCPUs (AMD EPYC), summing to 9.9 min."]}}